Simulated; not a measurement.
{"formula": "Co2Ti3P6TeO24", "space_group": "R3", "property": "band gap", "method": {"name": "HSE06, without phonons or spin–orbit coupling, but for the values that name the coupling", "program": "dft", "known_error": "In our tests on 44 magnetic insulators of 3d metals, HSE06 missed the measured gap, mostly an edge of absorption, by 0.7 eV on average, and was usually too wide."}, "notes": ["HSE06 can hold up moments and open a false gap in a compound that is really a metal, as many with one d electron or a mixed valence are.", "That is with the moments along c, and is only an estimate, since a magnet's band edges may be other states in the two methods.", "Coordinates of k are in the reciprocal axes of the conventional cell.", "The remaining notes are on the crystal's structure and ground state.", "r²SCAN+U can choose the wrong magnetic order, or give one to a crystal that really has none."], "caution": "The crystal's structure or ground state is in some doubt; see the notes after the results.", "values": {"band_gap_eV": 1.72, "gap_type": "direct", "valence_top_at": "zone-boundary point k = (0, 0, 1.5)", "conduction_bottom_at": "zone-boundary point k = (0, 0, 1.5)", "least_direct_gap_eV": 1.72, "band_gap_with_spin_orbit_eV": 1.72, "sizes_of_the_largest_moments_within_atomic_spheres_μB": {"Co": 2.65, "Ti": 0.64}}, "structure": {"cell": {"a": 8.736, "c": 20.266}, "sites": [["Co", "3a", 0, 0, -0.004], ["Co", "3a", 0, 0, 0.4961], ["Ti", "3a", 0, 0, 0.1301], ["Ti", "3a", 0, 0, 0.3445], ["Ti", "3a", 0, 0, 0.6374], ["P", "9b", -0.0004, 0.704, 0.2381], ["P", "9b", 0.0292, 0.3546, 0.4102], ["Te", "3a", 0, 0, 0.8413], ["O", "9b", -0.0034, 0.1636, 0.4108], ["O", "9b", 0.0006, 0.8105, 0.2982], ["O", "9b", 0.0221, 0.8391, 0.9139], ["O", "9b", 0.098, 0.4204, 0.4797], ["O", "9b", 0.131, 0.6678, 0.8421], ["O", "9b", 0.1563, 0.4665, 0.3565], ["O", "9b", 0.1624, 0.4822, 0.7309], ["O", "9b", 0.1592, 0.6752, 0.2368]], "relaxed_in": "r²SCAN+U (U = 2.3 eV on Co and 1.4 eV on Ti)", "starting_structure": "a calculated one from the Alexandria database"}, "ground_state": {"method": "r²SCAN+U", "program": "dft", "energy_above_hull_meV_per_atom": 92, "band_gap_eV": 0.9, "band_gap_with_spin_orbit_eV": 0.9, "magnetic_order": "ferrimagnetic", "kind_of_order_is_decided_in_this_method": false}, "notes_on_the_results": {"notes": ["Both edges belong to the minority spin.", "The valence bands are as high at the zone-boundary point k = (0, 0.5, 1), to within 0.01 eV.", "Spin–orbit coupling doesn't change the gap in r²SCAN+U on this structure, and so is taken not to change HSE06's.", "The remaining notes are on the crystal's structure and ground state.", "The magnetic order is undecided, since the lowest states are too close to rank with confidence."]}, "run_times": {"this_property": ["HSE06 single point with band energies (36 atoms, 16 k-points, bands at 3 k-points, spin-polarised): 2.5 min on 16 vCPUs (AMD EPYC)."]}}